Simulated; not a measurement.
{"series": "Selective deposition: a molecule's loss from a layer of BuPO₃H₂ [butylphosphonic acid] on amorphous Al₂O₃ with 7.2 OH per nm², by each co-reactant", "what_changes": "the co-reactant", "about": "These values are gathered from the members' own records, and the series may have further members that aren't given here. A pair of members is compared in the methods that have both. The methods disagree on it if two put it in opposite orders, each by more than any stated margin, and it's otherwise too close to tell if one is within that margin. Signs are counted likewise. A percentage is null where the mean size is within the margin. Agreement between methods doesn't show that they're right.", "quantities": [{"quantity": "the energy of the fastest reaction's top, from the reactants, in eV", "methods_and_checks": ["Each member is the first loss from one small, full layer, of a molecule from its better-held half (or of the nearest pairs, for a disulfide). A molecule's going back as it came is left out of the losses by heat. Which sorts were searched depends on what lies near those molecules, such as a proton of the face's, so a difference between members may be their packings' doing. A lower path, or another reaction altogether, may exist. Plane-wave PAW DFT on slabs in the DFT code. Learned potentials proposed the structures, r²SCAN+rVV10 converged them, and any other method is a single point on those. Energies have no zero-point terms. The fastest of the searched reactions is taken for each member, by transition-state theory at 250 °C and 10 Pa, so its sort can change along the series. No rate can exceed the gas's collisions with a site. A star marks what is bound to the surface, and an amorphous face is one small patch, whose sites may not be typical. A product can fall back until its by-product leaves, or until a further step uses it up, which is assumed to take a second. An H atom that splits off an arriving molecule on a metal is assumed not to return. This method's transition states missed our check against measurements: r²SCAN+rVV10 put 18 of 19, mostly of small molecules on silicon and metals, lower against the gas than experiments do, and was off by 0.38 eV on average (76% of their mean size, or 3.7 decades in a rate at 250 °C), and rev-vdW-DF2 by 0.30 eV (59%). A second check judged r²SCAN+rVV10's mean errors by pass marks that we fixed beforehand. Its measurements are mostly of small molecules, and its desorptions mostly of weakly bound ones, near 200 K. The 55 free-energy barriers to desorption from metals were 22% off, mostly too high, which passes, but is no better than guessing one value for all (rev-vdW-DF2 was 30% off, mostly too low, and misses). Without Au and Ag r²SCAN+rVV10's error is 32%, which would miss. The 31 on bare oxides and graphite were 18% off, which passes (rev-vdW-DF2 was 29% off, and misses). The 20 prefactors of desorption were 1.5 decades off, mostly too high, which only just passes, but is no better than guessing one value for all. The 16 free-energy barriers to a first reaction on metals were 26% off, mostly too low, which misses (rev-vdW-DF2 was 26% off, mostly too low, and misses). The 14 free-energy barriers to a layer's decomposition on metals were 51% off, mostly too high, which misses, and is no better than guessing one value for all (rev-vdW-DF2 was 50% off, and misses). The worst was four times too high, in a perfect layer that left its fragments no free site, and 3 more layers gave no value. The 10 chances that a precursor reacts at a collision were 4.2 decades off, too high in 8, which misses, and is no better than guessing one value for all (rev-vdW-DF2 was 4.0 decades off, too high in 8, and misses). About half of those references are our estimates from the dose that saturates a face, whereas the calculation is for its best site. The 12 chances that H₂ or CH₄ reacts at a collision with a metal were 1.6 decades off, too high in 12, which passes (rev-vdW-DF2 was 1.0 decades off, too high in 10, and passes). The 43 full layers' densities were 27% off, which misses. On metals the outcome was right for 42 of 43 molecules that react on heating, and 18 of 27 that leave whole, which misses. Another 5 of its slowest cases hadn't ended. No rate was checked for a precursor of Mo, Ru or Hf, on a native oxide, or for any precursor on a layer. These are calculated steps on ideal slabs, and no forecast of whether or where a film grows, even where the methods agree. A rule that we built on such steps called 22 of 50 published cases of selective deposition rightly (44%), where always saying “no selectivity” gets 25."], "members": [{"member": "H₂ [hydrogen]", "note": "C₄H₁₀O₃P* + H₂ → BuPO₃H₂ + H*. A stretch of its way has no located saddle, and a higher one may lie there. In r²SCAN+rVV10 its products lie 0.92 eV above that top, which can matter more to its rate. The layer is crowded, in that its weakest molecule gains 0.4 eV less than a lone one in r²SCAN+rVV10. Any one molecule's loss can relieve that, so a fast loss may only thin the layer.", "r²SCAN+rVV10": 1.84, "rev-vdW-DF2": 1.76, "optB88-vdW": 1.81, "HSE06-D3(BJ)": 1.83, "ωB97M-V": 1.96}, {"member": "H₂O [water]", "note": "C₄H₁₀O₃P* + H₂O → BuPO₃H₂ + OH*. In r²SCAN+rVV10 its products lie 0.94 eV above that top, which can matter more to its rate. The layer is crowded, in that its weakest molecule gains 0.4 eV less than a lone one in r²SCAN+rVV10. Any one molecule's loss can relieve that, so a fast loss may only thin the layer.", "r²SCAN+rVV10": 0.54, "rev-vdW-DF2": 0.54, "optB88-vdW": 0.54, "HSE06-D3(BJ)": 0.69, "ωB97M-V": 0.71}], "agreement": {"margin": 0.03, "all methods": {"on_each_member's_sign": {"agree": 2, "disagree": 0}, "on_each_pair's_order": {"agree": 1, "disagree": 0}}, "rev-vdW-DF2 against r²SCAN+rVV10": {"on_each_member's_sign": {"agree": 2, "disagree": 0}, "on_each_pair's_order": {"agree": 1, "disagree": 0}, "mean_difference": -0.04, "mean_absolute_difference_as_percent_of_the_mean_size": 3.4, "mean_absolute_difference_in_changes_between_members_as_percent_of_their_mean_size": 6.2}, "optB88-vdW against r²SCAN+rVV10": {"on_each_member's_sign": {"agree": 2, "disagree": 0}, "on_each_pair's_order": {"agree": 1, "disagree": 0}, "mean_difference": -0.015, "mean_absolute_difference_as_percent_of_the_mean_size": 1.3, "mean_absolute_difference_in_changes_between_members_as_percent_of_their_mean_size": 2.3}, "HSE06-D3(BJ) against r²SCAN+rVV10": {"on_each_member's_sign": {"agree": 2, "disagree": 0}, "on_each_pair's_order": {"agree": 1, "disagree": 0}, "mean_difference": 0.07, "mean_absolute_difference_as_percent_of_the_mean_size": 6.7, "mean_absolute_difference_in_changes_between_members_as_percent_of_their_mean_size": 12.3}, "ωB97M-V against r²SCAN+rVV10": {"on_each_member's_sign": {"agree": 2, "disagree": 0}, "on_each_pair's_order": {"agree": 1, "disagree": 0}, "mean_difference": 0.145, "mean_absolute_difference_as_percent_of_the_mean_size": 12.2, "mean_absolute_difference_in_changes_between_members_as_percent_of_their_mean_size": 3.8}}}, {"quantity": "the fastest reaction's barrier from the bound molecule, in eV", "methods_and_checks": ["Each member is the first loss from one small, full layer, of a molecule from its better-held half (or of the nearest pairs, for a disulfide). A molecule's going back as it came is left out of the losses by heat. Which sorts were searched depends on what lies near those molecules, such as a proton of the face's, so a difference between members may be their packings' doing. A lower path, or another reaction altogether, may exist. Plane-wave PAW DFT on slabs in the DFT code. Learned potentials proposed the structures, r²SCAN+rVV10 converged them, and any other method is a single point on those. Energies have no zero-point terms. The fastest of the searched reactions is taken for each member, by transition-state theory at 250 °C and 10 Pa, so its sort can change along the series. No rate can exceed the gas's collisions with a site. A star marks what is bound to the surface, and an amorphous face is one small patch, whose sites may not be typical. A product can fall back until its by-product leaves, or until a further step uses it up, which is assumed to take a second. An H atom that splits off an arriving molecule on a metal is assumed not to return. This method's transition states missed our check against measurements: r²SCAN+rVV10 put 18 of 19, mostly of small molecules on silicon and metals, lower against the gas than experiments do, and was off by 0.38 eV on average (76% of their mean size, or 3.7 decades in a rate at 250 °C), and rev-vdW-DF2 by 0.30 eV (59%). A second check judged r²SCAN+rVV10's mean errors by pass marks that we fixed beforehand. Its measurements are mostly of small molecules, and its desorptions mostly of weakly bound ones, near 200 K. The 55 free-energy barriers to desorption from metals were 22% off, mostly too high, which passes, but is no better than guessing one value for all (rev-vdW-DF2 was 30% off, mostly too low, and misses). Without Au and Ag r²SCAN+rVV10's error is 32%, which would miss. The 31 on bare oxides and graphite were 18% off, which passes (rev-vdW-DF2 was 29% off, and misses). The 20 prefactors of desorption were 1.5 decades off, mostly too high, which only just passes, but is no better than guessing one value for all. The 16 free-energy barriers to a first reaction on metals were 26% off, mostly too low, which misses (rev-vdW-DF2 was 26% off, mostly too low, and misses). The 14 free-energy barriers to a layer's decomposition on metals were 51% off, mostly too high, which misses, and is no better than guessing one value for all (rev-vdW-DF2 was 50% off, and misses). The worst was four times too high, in a perfect layer that left its fragments no free site, and 3 more layers gave no value. The 10 chances that a precursor reacts at a collision were 4.2 decades off, too high in 8, which misses, and is no better than guessing one value for all (rev-vdW-DF2 was 4.0 decades off, too high in 8, and misses). About half of those references are our estimates from the dose that saturates a face, whereas the calculation is for its best site. The 12 chances that H₂ or CH₄ reacts at a collision with a metal were 1.6 decades off, too high in 12, which passes (rev-vdW-DF2 was 1.0 decades off, too high in 10, and passes). The 43 full layers' densities were 27% off, which misses. On metals the outcome was right for 42 of 43 molecules that react on heating, and 18 of 27 that leave whole, which misses. Another 5 of its slowest cases hadn't ended. No rate was checked for a precursor of Mo, Ru or Hf, on a native oxide, or for any precursor on a layer. These are calculated steps on ideal slabs, and no forecast of whether or where a film grows, even where the methods agree. A rule that we built on such steps called 22 of 50 published cases of selective deposition rightly (44%), where always saying “no selectivity” gets 25."], "members": [{"member": "H₂ [hydrogen]", "note": "C₄H₁₀O₃P* + H₂ → BuPO₃H₂ + H*. A stretch of its way has no located saddle, and a higher one may lie there. In r²SCAN+rVV10 its products lie 0.92 eV above that top, which can matter more to its rate. The layer is crowded, in that its weakest molecule gains 0.4 eV less than a lone one in r²SCAN+rVV10. Any one molecule's loss can relieve that, so a fast loss may only thin the layer.", "r²SCAN+rVV10": 1.89, "rev-vdW-DF2": 1.84, "optB88-vdW": 1.92, "HSE06-D3(BJ)": 1.93, "ωB97M-V": 2.04}, {"member": "H₂O [water]", "note": "C₄H₁₀O₃P* + H₂O → BuPO₃H₂ + OH*. In r²SCAN+rVV10 its products lie 0.94 eV above that top, which can matter more to its rate. The layer is crowded, in that its weakest molecule gains 0.4 eV less than a lone one in r²SCAN+rVV10. Any one molecule's loss can relieve that, so a fast loss may only thin the layer.", "r²SCAN+rVV10": 0.98, "rev-vdW-DF2": 0.84, "optB88-vdW": 0.91, "HSE06-D3(BJ)": 1.03, "ωB97M-V": 1.14}], "agreement": {"margin": 0.03, "all methods": {"on_each_member's_sign": {"agree": 2, "disagree": 0}, "on_each_pair's_order": {"agree": 1, "disagree": 0}}, "rev-vdW-DF2 against r²SCAN+rVV10": {"on_each_member's_sign": {"agree": 2, "disagree": 0}, "on_each_pair's_order": {"agree": 1, "disagree": 0}, "mean_difference": -0.095, "mean_absolute_difference_as_percent_of_the_mean_size": 6.6, "mean_absolute_difference_in_changes_between_members_as_percent_of_their_mean_size": 9.9}, "optB88-vdW against r²SCAN+rVV10": {"on_each_member's_sign": {"agree": 2, "disagree": 0}, "on_each_pair's_order": {"agree": 1, "disagree": 0}, "mean_difference": -0.02, "mean_absolute_difference_as_percent_of_the_mean_size": 3.5, "mean_absolute_difference_in_changes_between_members_as_percent_of_their_mean_size": 11.0}, "HSE06-D3(BJ) against r²SCAN+rVV10": {"on_each_member's_sign": {"agree": 2, "disagree": 0}, "on_each_pair's_order": {"agree": 1, "disagree": 0}, "mean_difference": 0.045, "mean_absolute_difference_as_percent_of_the_mean_size": 3.1, "mean_absolute_difference_in_changes_between_members_as_percent_of_their_mean_size": 1.1}, "ωB97M-V against r²SCAN+rVV10": {"on_each_member's_sign": {"agree": 2, "disagree": 0}, "on_each_pair's_order": {"agree": 1, "disagree": 0}, "mean_difference": 0.155, "mean_absolute_difference_as_percent_of_the_mean_size": 10.8, "mean_absolute_difference_in_changes_between_members_as_percent_of_their_mean_size": 1.1}}}, {"quantity": "the fastest reaction's effective free-energy barrier G at 250 °C and 10 Pa, in eV, such that its rate for a site is (kT/h) exp(−G/kT)", "methods_and_checks": ["Each member is the first loss from one small, full layer, of a molecule from its better-held half (or of the nearest pairs, for a disulfide). A molecule's going back as it came is left out of the losses by heat. Which sorts were searched depends on what lies near those molecules, such as a proton of the face's, so a difference between members may be their packings' doing. A lower path, or another reaction altogether, may exist. Plane-wave PAW DFT on slabs in the DFT code. Learned potentials proposed the structures, r²SCAN+rVV10 converged them, and any other method is a single point on those. Energies have no zero-point terms. The fastest of the searched reactions is taken for each member, by transition-state theory at 250 °C and 10 Pa, so its sort can change along the series. No rate can exceed the gas's collisions with a site. A star marks what is bound to the surface, and an amorphous face is one small patch, whose sites may not be typical. A product can fall back until its by-product leaves, or until a further step uses it up, which is assumed to take a second. An H atom that splits off an arriving molecule on a metal is assumed not to return. This method's transition states missed our check against measurements: r²SCAN+rVV10 put 18 of 19, mostly of small molecules on silicon and metals, lower against the gas than experiments do, and was off by 0.38 eV on average (76% of their mean size, or 3.7 decades in a rate at 250 °C), and rev-vdW-DF2 by 0.30 eV (59%). A second check judged r²SCAN+rVV10's mean errors by pass marks that we fixed beforehand. Its measurements are mostly of small molecules, and its desorptions mostly of weakly bound ones, near 200 K. The 55 free-energy barriers to desorption from metals were 22% off, mostly too high, which passes, but is no better than guessing one value for all (rev-vdW-DF2 was 30% off, mostly too low, and misses). Without Au and Ag r²SCAN+rVV10's error is 32%, which would miss. The 31 on bare oxides and graphite were 18% off, which passes (rev-vdW-DF2 was 29% off, and misses). The 20 prefactors of desorption were 1.5 decades off, mostly too high, which only just passes, but is no better than guessing one value for all. The 16 free-energy barriers to a first reaction on metals were 26% off, mostly too low, which misses (rev-vdW-DF2 was 26% off, mostly too low, and misses). The 14 free-energy barriers to a layer's decomposition on metals were 51% off, mostly too high, which misses, and is no better than guessing one value for all (rev-vdW-DF2 was 50% off, and misses). The worst was four times too high, in a perfect layer that left its fragments no free site, and 3 more layers gave no value. The 10 chances that a precursor reacts at a collision were 4.2 decades off, too high in 8, which misses, and is no better than guessing one value for all (rev-vdW-DF2 was 4.0 decades off, too high in 8, and misses). About half of those references are our estimates from the dose that saturates a face, whereas the calculation is for its best site. The 12 chances that H₂ or CH₄ reacts at a collision with a metal were 1.6 decades off, too high in 12, which passes (rev-vdW-DF2 was 1.0 decades off, too high in 10, and passes). The 43 full layers' densities were 27% off, which misses. On metals the outcome was right for 42 of 43 molecules that react on heating, and 18 of 27 that leave whole, which misses. Another 5 of its slowest cases hadn't ended. No rate was checked for a precursor of Mo, Ru or Hf, on a native oxide, or for any precursor on a layer. These are calculated steps on ideal slabs, and no forecast of whether or where a film grows, even where the methods agree. A rule that we built on such steps called 22 of 50 published cases of selective deposition rightly (44%), where always saying “no selectivity” gets 25."], "members": [{"member": "H₂ [hydrogen]", "note": "C₄H₁₀O₃P* + H₂ → BuPO₃H₂ + H*. A stretch of its way has no located saddle, and a higher one may lie there. In r²SCAN+rVV10 its products lie 0.92 eV above that top, which can matter more to its rate. In r²SCAN+rVV10 that rate is 10^-15.5 s⁻¹. The layer is crowded, in that its weakest molecule gains 0.4 eV less than a lone one in r²SCAN+rVV10. Any one molecule's loss can relieve that, so a fast loss may only thin the layer.", "r²SCAN+rVV10": 2.96, "rev-vdW-DF2": 2.87, "optB88-vdW": 2.94, "HSE06-D3(BJ)": 2.94, "ωB97M-V": 3.07}, {"member": "H₂O [water]", "note": "C₄H₁₀O₃P* + H₂O → BuPO₃H₂ + OH*. In r²SCAN+rVV10 its products lie 0.94 eV above that top, which can matter more to its rate. In r²SCAN+rVV10 that rate is 10^-6.0 s⁻¹. The layer is crowded, in that its weakest molecule gains 0.4 eV less than a lone one in r²SCAN+rVV10. Any one molecule's loss can relieve that, so a fast loss may only thin the layer.", "r²SCAN+rVV10": 1.97, "rev-vdW-DF2": 1.92, "optB88-vdW": 2.01, "HSE06-D3(BJ)": 2.08, "ωB97M-V": 2.12}], "agreement": {"margin": 0.05, "all methods": {"on_each_member's_sign": {"agree": 2, "disagree": 0}, "on_each_pair's_order": {"agree": 1, "disagree": 0}}, "rev-vdW-DF2 against r²SCAN+rVV10": {"on_each_member's_sign": {"agree": 2, "disagree": 0}, "on_each_pair's_order": {"agree": 1, "disagree": 0}, "mean_difference": -0.07, "mean_absolute_difference_as_percent_of_the_mean_size": 2.8, "mean_absolute_difference_in_changes_between_members_as_percent_of_their_mean_size": 4.0}, "optB88-vdW against r²SCAN+rVV10": {"on_each_member's_sign": {"agree": 2, "disagree": 0}, "on_each_pair's_order": {"agree": 1, "disagree": 0}, "mean_difference": 0.01, "mean_absolute_difference_as_percent_of_the_mean_size": 1.2, "mean_absolute_difference_in_changes_between_members_as_percent_of_their_mean_size": 6.1}, "HSE06-D3(BJ) against r²SCAN+rVV10": {"on_each_member's_sign": {"agree": 2, "disagree": 0}, "on_each_pair's_order": {"agree": 1, "disagree": 0}, "mean_difference": 0.045, "mean_absolute_difference_as_percent_of_the_mean_size": 2.6, "mean_absolute_difference_in_changes_between_members_as_percent_of_their_mean_size": 13.1}, "ωB97M-V against r²SCAN+rVV10": {"on_each_member's_sign": {"agree": 2, "disagree": 0}, "on_each_pair's_order": {"agree": 1, "disagree": 0}, "mean_difference": 0.13, "mean_absolute_difference_as_percent_of_the_mean_size": 5.3, "mean_absolute_difference_in_changes_between_members_as_percent_of_their_mean_size": 4.0}}}]}